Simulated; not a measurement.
{"title": "H• breaking the Si–Si back bond of (*Si)₃SiBr, on Si(111), with one Br on each top Si atom", "sort": "a radical's attack on a back bond", "process": "chemical etching, by neutral molecules or atoms in a vacuum, with no ions, light or solvent", "equation": "(*Si)₃SiBr + H(g) → Si46–H73–Si45, with the radical bridging the two atoms whose bond has parted", "notation": "A star marks an atom that is bound to the rest of the solid, a dot a dangling bond, and (g) one molecule or atom in the gas.", "surface": "Si(111), with one Br on each top Si atom. It was made from the H-ended face, with Br in place of each H.", "molecules": ["H, hydrogen atom"], "series": [{"series": "A radical breaks one of a surface atom's bonds (the surface: Si(111), with one Br on each top Si atom; the site: 1; the bond: to *Si (a back bond); the atom's end groups: Br; the atom's bonds to the solid: 3; the atom that the radical attacks: the reacting one)", "what_changes": "the etchant", "here": "H"}, {"series": "A radical breaks one of a surface atom's bonds (the etchant: H; the atom's end groups: Br; the atom's bonds to the solid: 3; the atom that the radical attacks: the reacting one; the kind of bond: one to the solid)", "what_changes": "the surface and its site, and where an atom has unlike bonds the one that breaks", "here": "Si(111), with one Br on each top Si atom; site 1; (*Si)₃SiBr; bond to *Si (a back bond)"}, {"series": "A radical breaks one of a surface atom's bonds (the etchant: H; the surface: Si(111), with one Br on each top Si atom; the site: 1; the atom's end groups at first: Br; the atom that the radical attacks: the reacting one; the kind of bond: one to the solid; the earlier steps' gas: Br₂)", "what_changes": "the number of earlier steps on that atom", "here": "0, (*Si)₃SiBr, bond to *Si (a back bond)"}, {"series": "A radical breaks one of a surface atom's bonds (the etchant: H; the surface: Si(111), with one X on each top Si atom; the site: 1; the bond: to *Si (a back bond); the atom's end groups: X; the atom's bonds to the solid: 3; the atom that the radical attacks: the reacting one)", "what_changes": "the halogen X", "here": "Br"}], "method": {"slab": "The slab was cut from the bulk crystal, with 3 bilayers and an H-capped back. The lowest bilayer and its H are held. For this record DFT relaxed all but the 27 held atoms of the slab's 72 (Si₅₄H₉Br₉), in a periodic cell of 11.53 by 11.53 Å at 120° (1.15 nm²) that is 22.5 Å high.", "dft": "Plane-wave PAW DFT, with a cutoff of 510 eV (around which the plane waves fade out), a 2×2 mesh of k-points shifted from Γ by 0.5 and 0.5 of a step, Gaussian smearing of 0.01 eV and a dipole correction. Each gas is one molecule in a box, at the same cutoff. Structures were converged on r²SCAN+rVV10's own forces, to 0.03 eV/Å unless a doubt says otherwise, by our optimiser, in which a learned potential only chooses the next point. Each energy is then a single point with a search for lower electronic states, magnetic ones included. The values in HSE06-D3(BJ), rev-vdW-DF2 and RPBE are such single points on r²SCAN+rVV10's structures, and not those methods' own minima or saddles. RPBE has no dispersion term, so can put a state that dispersion binds, as it does a large adsorbed molecule, far too high.", "search": "Paths were searched with the potential PET-MAD (PET-MAD-S 1.6, learned from r²SCAN without spin), with D3(BJ) added. From 3 choices of reacting atoms it relaxed 80 poses with the bonds half made, tried to climb from 11 of them to saddles, and drove the bonds from 26 other starts, and found 0 paths. A path, or another reaction altogether, may exist. Beside those counts, a second search from 27 new starts, with another learned potential, offered DFT no further path. Paths that begin after some other reaction were refused. Products with no other broken bond were also sought from every side of the bond. In a further try DFT led the etchant to the bond along 5 open lines, which PET-MAD had helped to choose. On a line, one of the etchant's atoms was held near points 0.2 Å apart while the rest relaxed roughly, and was then let go. Saddles were sought freely from the humps of any line that ended as asked. Of 5 starts, 4 gave the step's new bonds with no other change, and 1 took the etchant to another atom or bond. On 3 lines of the former, the saddle that was found led elsewhere. DFT then repeated 1 refused start, from this try or the earlier searches, with the same step at any atom that is equivalent by symmetry now counting. That gave no whole path that could be used.", "zero_point_terms": "They are harmonic, from the vibrations of 9 atoms at and around the reacting bonds, with all the others held.", "warnings": "The optimiser's points go through the program's interface for dynamics, which can warn of a trajectory's energy whenever the search jumps to an unrelated structure. A real change of electronic state at a given structure shows against its single point, and is then listed as a doubt."}, "known_errors": ["For five abstractions of H from silanes and germane by H or Br atoms in the gas, whose measured activation energies are 0.03 to 0.22 eV, r²SCAN+rVV10 and HSE06-D3(BJ) gave no barrier, and CCSD(T) on r²SCAN+rVV10's paths was 67% too low, so all missed our mark. The highest step of one atom's removal didn't predict the measured activation energies of eight whole etches of Si and SiO₂, and missed our mark. Three of those, all by halogens or their atoms, had a stage for which no path to a stable product was found, and the other five were off by 0.8 eV on average (about 80%).", "In a random 44 steps with a whole barrier, a harder search from another seed moved that by a mean 0.04 eV (3%), and lowered no highest saddle by over 0.05 eV, but in two it found only a barrier 0.3 or 0.5 eV (5 or 48%) higher. Of eight with a partial or stray path, it lowered one by 1.05 eV (75% of those barriers' mean). Of 11 with no barrier, it gave a saddle in one. ", "Energies are electronic ones, extrapolated to no smearing, with no zero-point, thermal or entropy terms and no spin–orbit coupling. They hold for this slab and coverage, and the slab's size wasn't varied for this case.", "So the lack of a path doesn't show that this step is hard."], "doubts": ["Semilocal DFT spreads an unpaired electron too widely, which usually lowers a radical's barriers, and can remove them.", "Some of these results are doubtful; see the notes after them."], "reacting_bonds": {"mechanism_searched": "The radical binds to the reacting Si atom, and the bond parts. An attack on the bond's other atom is another step.", "where_the_product's_search_began": "directly", "bonds_to_form": ["Si46–H73"], "bonds_to_break": ["Si46–Si45"]}, "outcome": "No path for this step was found, so the barrier is unknown. The search ended thus: “The search with the potential found no path.” The product is the lowest that a separate search with the potential found, relaxed by DFT. One line along which DFT led the etchant did end with the step's bonds made and parted, though it gave no saddle that leads there. In r²SCAN+rVV10 its rough points rose by up to 0.32 eV, and its top lay at +0.24 eV from the reactants apart. So from that line's start the barrier is probably no higher than that rise.", "values": [{"quantity": "barrier", "definition": "No path was found.", "eV": null}, {"quantity": "reaction energy", "definition": "The energy of the surface after the step less that of the reactants apart. It's negative where the step releases energy.", "eV": {"HSE06-D3(BJ)": -0.41, "rev-vdW-DF2": -0.72, "RPBE": -0.43}, "zero_point_term_to_add_eV": {"r²SCAN+rVV10": 0.18}}], "states": {"about": "All of these are r²SCAN+rVV10's, unless a key names another method. An atom's number is its place in the cell, and a bonded neighbour is any atom within about 1.3 times the sum of the covalent radii, which at a saddle can be a mere contact. Energies count from the surface before the step, with any arriving gas far away. Stiff vibrations are the harmonic ones above 1300 cm⁻¹, of the atoms around the reacting bonds alone. Bader's charges are left out where their basins were doubtful, and on a slab with covalent bonds between like atoms, where their signs can mislead. Löwdin's are on another scale, and are too positive by the electrons that their orbitals miss, as their mean shows. Atoms' moments are Hirshfeld's. A slab's gap and edges are those of the whole thin slab at its k-points, surface states and underside included, so they aren't the material's own. Those points omit Γ, so they can overstate even the slab's gap, and serve only to compare states. The dipole is the whole cell's, and is positive where its positive end is on top.", "in_order": [{"state": "the surface before the step", "is": "a minimum", "lengths_Å": {"Si46–Si45": 2.35}, "bonded_neighbours_Å": {"Si45": "Si46 2.35, Si54 2.35, Si48 2.35, Si30 2.36", "Si46": "Br64 2.23, Si45 2.35, Si37 2.35, Si43 2.35"}, "loewdin_charges_e": {"Si45": -0.02, "Si46": 0.31, "mean of all atoms": 0.04}, "gap_eV": {"r²SCAN+rVV10": 1.27, "HSE06-D3(BJ)": 1.71}, "band_edges_from_the_vacuum_eV": {"r²SCAN+rVV10": {"highest_filled": -5.68, "lowest_empty": -4.41}, "HSE06-D3(BJ)": {"highest_filled": -5.99, "lowest_empty": -4.28}}, "dipole_e_Å": -0.49}, {"state": "the arriving gas", "is": "an atom of H", "bonded_neighbours_Å": {"H73": "none"}, "loewdin_charges_e": {"H73": 0.0, "mean of all atoms": 0.0}, "moments_muB": {"molecule": 1.0, "H73": 1.0}}, {"state": "the surface after the step", "is": "a minimum", "lengths_Å": {"Si46–H73": 1.6, "Si46–Si45": 3.21}, "stiff_vibrations_per_cm": [1894], "bonded_neighbours_Å": {"Si45": "H73 1.61, Si54 2.29, Si48 2.32, Si30 2.32", "Si46": "H73 1.60, Br64 2.20, Si37 2.29, Si43 2.32", "H73": "Si46 1.60, Si45 1.61"}, "loewdin_charges_e": {"Si45": 0.11, "Si46": 0.43, "H73": -0.1, "mean of all atoms": 0.04}, "gap_eV": {"r²SCAN+rVV10": 0.0, "HSE06-D3(BJ)": 0.0}, "dipole_e_Å": -0.39, "other_bonds_since_the_reactants": "Si45–H73 formed"}]}, "structures": {"about": "Positions in Å of the reacting groups and the atoms that hold them, with the vacuum along +z. The minima and saddles are r²SCAN+rVV10's. The slab is periodic in its plane, so two bonded atoms may be printed a cell apart.", "the surface before the step": "Si30 3.85 2.22 11.42; Si37 5.77 5.55 13.77; Si43 1.92 5.55 13.77; Si45 3.85 2.22 13.77; Si46 3.85 4.44 14.54; Si48 5.77 1.11 14.54; Si54 1.93 1.11 14.54; Br64 3.85 4.43 16.77", "the surface after the step": "Si30 3.85 2.20 11.34; Si37 5.84 5.63 13.76; Si43 1.88 5.60 13.77; Si45 3.82 1.85 13.64; Si46 3.88 4.88 14.69; Si48 5.81 1.07 14.54; Si54 1.87 1.07 14.55; Br64 3.85 4.58 16.87; H73 3.91 3.36 14.19"}, "notes_on_the_results": {"doubts": ["In the surface after the step the total moment doesn't fit the number of electrons, since levels are partly filled over the k-points. That is no true spin state of one reacting site."]}, "run_times": ["r²SCAN+rVV10 relaxation, with the learned potential PET-MAD choosing the steps, 8 runs (72 to 73 atoms): 23 to 321 s each on 16 vCPUs (AMD EPYC, Intel Xeon).", "r²SCAN+rVV10 single point, with a search for lower electronic states, 8 runs (72 to 73 atoms): 44 to 150 s each on 16 vCPUs (AMD EPYC).", "search for the step's paths with the learned potential PET-MAD and D3(BJ), 2 runs (73 atoms): 411 to 2,723 s each on 16 vCPUs (AMD EPYC, Intel Xeon).", "starts for a second search with the learned potential PET-MAD and D3(BJ), 2 runs (73 atoms): 99 to 113 s each on 8 vCPUs (AMD EPYC, Intel Xeon).", "searches for saddles and their ends with a learned potential, and not DFT, 2 runs (73 atoms): 65 to 104 s each on one shared H100.", "search for the lowest product with the learned potential PET-MAD and D3(BJ), 2 runs (73 atoms): 99 to 182 s each on 16 vCPUs (AMD EPYC).", "r²SCAN+rVV10 relaxation of a molecule in the DFT code, with the learned potential PET-MAD choosing the steps (1 atoms): 36 s on 8 vCPUs (AMD EPYC).", "r²SCAN+rVV10 single point of a molecule in the DFT code, with a search for lower electronic states (1 atoms): 39 s on 8 vCPUs (AMD EPYC).", "rev-vdW-DF2 single point of a molecule in the DFT code, with a search for lower electronic states (1 atoms): 11 s on 8 vCPUs (AMD EPYC).", "RPBE single point of a molecule in the DFT code, with a search for lower electronic states (1 atoms): 8 s on 8 vCPUs (AMD EPYC).", "HSE06-D3(BJ) single point of a molecule in the DFT code, with a search for lower electronic states (1 atoms): 8 s on 8 vCPUs (AMD EPYC).", "rev-vdW-DF2 single point, with a search for lower electronic states, 5 runs (72 to 73 atoms): 25 to 74 s each on 16 vCPUs (AMD EPYC, Intel Xeon).", "RPBE single point, with a search for lower electronic states, 5 runs (72 to 73 atoms): 20 to 53 s each on 16 vCPUs (AMD EPYC).", "HSE06-D3(BJ) single point, with a search for lower electronic states, 4 runs (72 to 73 atoms): 12 to 21 s each on one H200.", "r²SCAN+rVV10 force constants by finite differences in the DFT code, 5 runs (72 to 73 atoms): 150 to 564 s each on 16 vCPUs (AMD EPYC, Intel Xeon).", "r²SCAN+rVV10 force constants by finite differences in the DFT code (1 atoms): 29 s on 8 vCPUs (AMD EPYC).", "single points on a second search's paths with the learned potential PET-MAD and D3(BJ) (73 atoms): 20 s on 4 vCPUs (AMD EPYC).", "r²SCAN+rVV10 search for saddles and their ends in the DFT code, with the learned potential PET-MAD choosing the steps, 2 runs (73 atoms): 814 to 3,871 s each on 16 vCPUs (AMD EPYC).", "HSE06-D3(BJ) single point, with a search for lower electronic states (73 atoms): 32 s on one H100.", "ωB97M-V single point, with a search for lower electronic states (73 atoms): 43 s on one H200.", "search for open lines to the bond with the learned potential PET-MAD and D3(BJ) (73 atoms): 111 s on 16 vCPUs (Intel Xeon).", "r²SCAN+rVV10 search for a direct attack in the DFT code, with the learned potential PET-MAD choosing the steps, 6 runs (73 atoms): 567 to 1,831 s each on 16 vCPUs (AMD EPYC, Intel Xeon).", "search for an intact product with the learned potential PET-MAD and D3(BJ) (73 atoms): 273 s on 16 vCPUs (AMD EPYC)."]}